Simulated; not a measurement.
{"formula": "Ag3RuF6", "space_group": "P2_1/c", "property": "electric field gradients and quadrupole couplings", "method": {"name": "r²SCAN", "program": "dft", "known_error": "In our tests on 74 crystals, none a known magnet or with a U, 83 quadrupole couplings lay typically 10% from the measured ones, but small ones can be far off, and in four salts with nearly degenerate d orbitals Fe's Mössbauer splittings were mostly 1.6 to 3 times too large."}, "notes": ["The gradients are for atoms at rest. Vzz is the tensor's principal value of largest size. A coupling is the size of eQVzz/h, for the isotope's tabulated quadrupole moment Q (Stone, IAEA, INDC(NDS)-0833, 2021). A site's number counts its element's sites in the structure's order.", "The gradients are those of the magnetic state, whose order, uneven filling of the orbitals or slight distortion can give a site a gradient or an asymmetry that the structure's symmetry forbids. Where it makes a site's atoms differ, the largest is given. An NQR line leaves out the hyperfine field of that order, which would split it.", "The remaining notes are on the crystal's structure and ground state.", "r²SCAN can choose the wrong magnetic order, or give one to a crystal that really has none."], "caution": "The crystal's structure or ground state is in some doubt; see the notes after the results.", "values": {"sites": {"Ag1": {"Vzz_1e21_V_per_m2": 4.6, "asymmetry": 0.64}, "Ag2": {"Vzz_1e21_V_per_m2": 2.66, "asymmetry": 0.46}, "Ru": {"Vzz_1e21_V_per_m2": -21.6, "asymmetry": 0.02, "Vzz_axis": "towards a neighbouring F", "isotope": "101Ru", "quadrupole_coupling_size_MHz": 241, "highest_NQR_line_MHz": 72.2}, "F1": {"Vzz_1e21_V_per_m2": 9.44, "asymmetry": 0.12}, "F2": {"Vzz_1e21_V_per_m2": 11.9, "asymmetry": 0.22}, "F3": {"Vzz_1e21_V_per_m2": 9.51, "asymmetry": 0.18}}}, "structure": {"cell": {"a": 5.858, "b": 6.105, "c": 9.23, "beta": 121.02}, "sites": [["Ag", "2a", 0, 0, 0], ["Ag", "4e", 0.196, 0.0811, 0.74], ["Ru", "2d", 0.5, 0, 0.5], ["F", "4e", 0.1595, 0.1643, 0.4436], ["F", "4e", 0.2756, 0.7327, 0.4268], ["F", "4e", 0.4158, 0.0502, 0.2652]], "relaxed_in": "r²SCAN", "starting_structure": "a calculated one from the Alexandria database"}, "ground_state": {"method": "r²SCAN", "program": "dft", "energy_above_hull_meV_per_atom": 41, "magnetic_order": "ferromagnetic", "kind_of_order_is_decided_in_this_method": false}, "notes_on_the_results": {"notes": ["Among the atoms of Ru, Vzz lies along 2 different directions.", "By Löwdin's projections, Ru's d orbitals hold 6.26 electrons, and dxy + dx²−y² − (dxz + dyz)/2 − dz² is −0.74, with z along the axis of Vzz. These counts move charge from anions to cations, so they compare only between sites with like neighbours, and to about 0.03 electron. A positive imbalance makes Vzz more positive, but uneven p orbitals, which aren't counted, often outweigh it.", "The remaining notes are on the crystal's structure and ground state.", "The magnetic order is undecided, since the lowest states are too close to rank with confidence.", "Without a U, the gap in r²SCAN of a compound with moments on an open d shell can be several times too narrow.", "The ground state leaves out spin–orbit coupling, which is strong on Ru, and can change or remove the moments, and with them the order and any gap."]}, "run_times": {"this_property": ["r²SCAN single point with electric field gradients (20 atoms, 144 k-points, spin-polarised): 43 s on 16 vCPUs (AMD EPYC).", "r²SCAN single point (20 atoms, 144 k-points, spin-polarised): 52 s on 16 vCPUs (AMD EPYC).", "Together these used 25 vCPU-minutes."]}}